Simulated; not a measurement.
{"material": "amorphous Si₇₃B₂₇ oxynitride with 48% N", "family": "silicate glasses and oxynitrides", "design": {"base": "Si", "second": "B", "second_percent": 27, "third": null, "third_percent": 0, "fourth": null, "fourth_percent": 0, "nitrogen": 48}, "nominal_atomic_percent": {"B": 10.78, "N": 28.83, "O": 31.23, "Si": 29.15}, "method": "One cell of this glass, which learned potentials quenched from the melt and DFT then relaxed. One cell's values scatter about the glass's. Springs kept the hot anions from pairing. So fast a quench leaves more disorder than a real glass has, and the composition may really crystallise or unmix. VASP then calculated the cells in r²SCAN+rVV10 at one k-point, without spin. A cell counts as relaxed if no force is over 0.15 eV/Å. A learned potential proposes how the ions follow a strain or a field, and directions in which it slides are pinned. That can leave one cell's modulus a fifth too high. The moduli are Voigt's averages, an upper bound. Neighbours are counted within 1.32 times the cation's usual distance to its three nearest anions, and their means are over the cations. The mean bond length averages each kind of bond's median. The formation energy is from the elements' crystals and molecules, whose runs had their own cutoff and k-meshes, with no correction. The electrons' responses are plain r²SCAN's. The spectrum is of independent electrons on a finer mesh, with the empty bands raised by HSE06's shift. Tauc's line is fitted where α is 30,000 to 200,000 per cm, and no gap is given where it ends well below the cells' lowest transitions. The index is at 633 nm, from ε∞ in a finite field, with that spectrum's dispersion.", "check_against_measurements": {"summary": "Against measurements on dense films and bulk glasses of oxides and oxynitrides, this method's mean error, and its root-mean-square error in a change, were: density 1% low and 5% (45 cases); Young's modulus 18% low and 21% (29 cases); index 1% high and 3% (34 cases); dielectric constant κ 3% low and 37% (76 cases); Tauc gap 13% low and 23% (31 cases, and 1 with no value). Over amorphous materials of all sorts, they were 1% high and 2% for 50 bond lengths, and 1% high and 13% for 53 coordination numbers. No formation energy or thermal conductivity was compared.", "properties": {"density": {"bar": "met", "least_change_taken_as_resolved": "12%"}, "Young's modulus": {"bar": "missed, with an error in a change of 21% (23% among films), against a bar of 11% and 64% for predicting no change", "least_change_taken_as_resolved": "26%"}, "refractive index": {"bar": "missed, with an error in a change of 4.1% among films, against a bar of 3.5% and 19% for predicting no change", "least_change_taken_as_resolved": "7%"}, "dielectric constant κ": {"bar": "missed, with an error in a change of 37% (45% among films), against a bar of 15% and 90% for predicting no change", "least_change_taken_as_resolved": "45%"}, "Tauc gap": {"bar": "missed, with an error in a change of 23%, against a bar of 9% and 39% for predicting no change", "least_change_taken_as_resolved": "26%"}, "mean bond length": {"bar": "missed, with an error in a change of 2.7% among films, against a bar of 2% and 22% for predicting no change", "least_change_taken_as_resolved": "4%"}, "mean coordination number": {"bar": "missed, with an error in a change of 13% (15% among films), against a bar of 10% and 69% for predicting no change", "least_change_taken_as_resolved": "17%"}}}, "caution": "Some of these results are doubtful; see the notes after them.", "atoms_in_the_cell": {"B": 10, "N": 28, "O": 31, "Si": 29}, "density_g_per_cm3": 2.494, "youngs_modulus_gpa": 114.125, "mean_coordination": 3.744, "mean_bond_length_angstrom": 1.641, "formation_energy_ev_per_atom": -1.828, "bulk_modulus_gpa": 70.882, "shear_modulus_gpa": 46.33, "failures": [], "structure_from_the_learned_potential": {"cubic_cell_side_angstrom": 10.637, "positions_angstrom": {"B": [[5.947, 10.523, 8.445], [10.308, 5.928, 1.732], [6.035, 2.996, 5.562], [1.887, 7.934, 5.463], [3.422, 6.524, 4.219], [1.931, 10.62, 9.066], [0.467, 8.19, 1.739], [10.508, 7.76, 8.888], [8.026, 6.393, 9.393], [4.362, 7.193, 9.882]], "N": [[1.819, 2.708, 0.165], [7.093, 0.816, 0.516], [5.04, 10.023, 7.406], [6.05, 1.737, 6.302], [6.863, 7.153, 2.201], [6.58, 5.551, 4.274], [0.573, 8.351, 5.632], [8.746, 6.426, 5.779], [9.198, 5.132, 2.205], [5.492, 2.176, 1.66], [3.253, 8.455, 6.133], [10.034, 7.341, 1.884], [8.058, 2.94, 2.394], [1.565, 8.788, 1.448], [4.908, 4.97, 2.108], [6.773, 4.586, 0.521], [8.493, 5.201, 8.642], [9.428, 3.97, 4.753], [4.433, 7.465, 3.76], [7.727, 2.467, 8.746], [2.632, 9.402, 8.94], [7.038, 3.875, 6.189], [1.463, 1.023, 8.249], [0.805, 5.359, 1.016], [9.485, 3.624, 0.072], [3.13, 7.26, 0.016], [0.176, 2.954, 2.4], [7.383, 10.356, 8.615]], "O": [[2.173, 6.925, 4.538], [3.797, 0.608, 0.607], [10.338, 6.842, 7.936], [3.332, 1.36, 6.25], [3.757, 5.214, 4.451], [10.286, 2.934, 8.385], [6.273, 8.34, 4.983], [9.782, 8.876, 9.062], [5.473, 6.715, 10.495], [0.048, 1.46, 4.511], [8.255, 6.79, 0.042], [8.315, 9.225, 1.517], [9.984, 0.213, 2.451], [9.787, 0.236, 7.557], [7.446, 0.436, 3.185], [4.669, 10.351, 4.773], [0.888, 7.503, 9.836], [1.828, 0.95, 2.328], [4.334, 3.568, 10.353], [5.3, 0.772, 9.325], [8.893, 2.033, 6.313], [7.745, 7.318, 8.406], [8.933, 8.895, 4.044], [5.324, 3.18, 4.409], [3.018, 3.085, 8.14], [8.66, 8.833, 6.57], [1.02, 2.849, 6.287], [1.487, 0.028, 10.432], [2.236, 5.033, 9.496], [4.486, 7.648, 8.602], [9.572, 0.927, 9.937]], "Si": [[2.14, 8.687, 10.489], [7.935, 0.989, 9.695], [7.953, 4.994, 5.22], [3.779, 8.849, 7.719], [8.809, 6.437, 7.446], [5.149, 4.687, 3.808], [5.323, 3.717, 1.016], [8.808, 9.635, 7.928], [0.456, 3.605, 0.835], [2.857, 3.549, 9.666], [7.108, 1.597, 2.076], [8.981, 3.643, 9.099], [2.209, 2.098, 7.127], [10.433, 1.304, 8.572], [4.778, 0.583, 6.157], [8.255, 4.131, 1.149], [2.273, 1.12, 0.795], [7.483, 2.419, 7.03], [6.013, 6.02, 1.22], [5.36, 1.057, 0.307], [8.671, 10.015, 2.901], [10.194, 2.618, 5.554], [9.445, 3.699, 3.118], [8.339, 7.626, 1.456], [1.805, 6.191, 10.511], [4.599, 8.721, 4.975], [6.178, 7.175, 3.829], [9.606, 8.173, 5.393], [0.381, 1.35, 2.944]]}}, "structure_relaxed_by_dft": {"cubic_cell_side_angstrom": 10.644, "positions_angstrom": {"B": [[5.959, 10.523, 8.447], [10.329, 5.935, 1.747], [6.035, 3.007, 5.563], [1.881, 7.966, 5.452], [3.409, 6.552, 4.197], [1.941, 10.607, 9.069], [0.475, 8.208, 1.765], [10.513, 7.769, 8.901], [8.019, 6.387, 9.401], [4.369, 7.201, 9.889]], "N": [[1.824, 2.702, 0.164], [7.097, 0.827, 0.508], [5.048, 10.025, 7.41], [6.042, 1.742, 6.305], [6.885, 7.156, 2.213], [6.559, 5.566, 4.302], [0.575, 8.387, 5.651], [8.758, 6.431, 5.777], [9.221, 5.131, 2.219], [5.496, 2.185, 1.655], [3.26, 8.462, 6.128], [10.047, 7.347, 1.889], [8.068, 2.946, 2.393], [1.592, 8.767, 1.474], [4.912, 4.984, 2.112], [6.781, 4.592, 0.531], [8.49, 5.202, 8.638], [9.43, 3.962, 4.769], [4.439, 7.479, 3.758], [7.736, 2.466, 8.754], [2.643, 9.395, 8.94], [7.041, 3.876, 6.196], [1.466, 1.014, 8.279], [0.817, 5.363, 1.029], [9.505, 3.653, 0.066], [3.129, 7.266, 10.64], [0.183, 2.95, 2.403], [7.393, 10.361, 8.618]], "O": [[2.161, 6.98, 4.501], [3.805, 0.615, 0.601], [10.337, 6.859, 7.939], [3.326, 1.342, 6.249], [3.733, 5.236, 4.451], [10.293, 2.941, 8.386], [6.282, 8.351, 4.99], [9.79, 8.891, 9.074], [5.485, 6.746, 10.521], [0.022, 1.444, 4.507], [8.27, 6.785, 0.046], [8.315, 9.233, 1.5], [9.979, 0.22, 2.435], [9.799, 0.238, 7.57], [7.439, 0.429, 3.174], [4.674, 10.36, 4.771], [0.874, 7.494, 9.859], [1.83, 0.929, 2.335], [4.342, 3.57, 10.359], [5.308, 0.781, 9.321], [8.879, 2.013, 6.316], [7.738, 7.328, 8.419], [8.947, 8.907, 4.035], [5.323, 3.193, 4.408], [3.018, 3.069, 8.147], [8.677, 8.831, 6.574], [1.008, 2.8, 6.298], [1.508, 10.635, 10.454], [2.227, 5.03, 9.5], [4.508, 7.65, 8.603], [9.588, 0.938, 9.954]], "Si": [[2.138, 8.705, 10.511], [7.95, 0.988, 9.702], [7.945, 5.001, 5.223], [3.79, 8.847, 7.721], [8.807, 6.449, 7.449], [5.129, 4.7, 3.816], [5.324, 3.726, 1.025], [8.816, 9.641, 7.931], [0.46, 3.611, 0.84], [2.863, 3.55, 9.67], [7.114, 1.608, 2.075], [8.988, 3.646, 9.105], [2.206, 2.072, 7.14], [10.446, 1.309, 8.584], [4.78, 0.579, 6.164], [8.273, 4.145, 1.15], [2.274, 1.114, 0.801], [7.474, 2.42, 7.04], [6.028, 6.031, 1.226], [5.365, 1.072, 0.292], [8.67, 10.023, 2.888], [10.184, 2.599, 5.559], [9.455, 3.696, 3.131], [8.357, 7.632, 1.454], [1.816, 6.189, 10.53], [4.607, 8.731, 4.975], [6.187, 7.184, 3.832], [9.617, 8.174, 5.387], [0.379, 1.345, 2.942]]}}, "notes_on_the_results": {"known_limit": "Over the 6 cells of amorphous Si₇₃B₂₇ oxynitride with 48% N, 10 of the 64 B atoms have only two neighbours. The learned potential's fast quench often leaves such atoms, so boron's coordination here, and the properties that depend on it, needn't be a real glass's."}, "run_times": ["melt and quench on the learned potential PET-MAD-S 1.6 (with VASP's single points, to correct its pressure), 6 runs (98 to 100 atoms): 2,905 to 8,214 s each on 4 vCPUs (AMD EPYC, Intel Xeon).", "r²SCAN+rVV10 relaxation in VASP, 6 runs (98 to 100 atoms): 176 to 677 s each on 16 vCPUs (AMD EPYC, Intel Xeon).", "r²SCAN response to a field in VASP, 4 runs (98 to 100 atoms): 1,082 to 1,292 s each on 16 vCPUs (AMD EPYC).", "r²SCAN+rVV10 force constants in VASP, 4 runs (98 to 100 atoms): 377 to 714 s each on 16 vCPUs (AMD EPYC).", "r²SCAN+rVV10 elastic constants in VASP, 6 runs (98 to 100 atoms): 546 to 1,033 s each on 16 vCPUs (AMD EPYC, Intel Xeon).", "HSE06 levels in VASP, 4 runs (98 to 100 atoms): 126 to 155 s each on 16 vCPUs (AMD EPYC).", "r²SCAN optical spectrum in VASP, 4 runs (98 to 100 atoms): 353 to 689 s each on 16 vCPUs (AMD EPYC, Intel Xeon).", "r²SCAN response to a field in VASP (again, by damped steps, as the Born charges had missed their sum rule), 2 runs (100 atoms): 1,481 to 1,793 s each on 16 vCPUs (AMD EPYC)."]}